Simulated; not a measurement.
{"formula": "Ba2PaOsO8", "space_group": "P-1", "property": "band gap", "method": {"name": "HSE06, without phonons or spin–orbit coupling", "program": "dft", "known_error": "In our one test on a magnet of a 4d or 5d metal HSE06's gap was about 2 eV wider than the measured one, and in 44 magnetic insulators of 3d metals it missed by 0.7 eV on average."}, "notes": ["Whether the gap is direct is judged in the zone of the magnetic cell, which is twice as large as the crystal's primitive cell and folds its bands.", "Spin–orbit coupling, which is left out, may narrow this gap, as it does those of UO₃'s forms by 0.4 to 1.0 eV (Wei et al., 2025).", "Without it, HSE06's gaps for four of those are 0.3 to 1.3 eV wider than the measured ones.", "An atomic sphere holds only a third to three quarters of a 4d or 5d ion's spin.", "The remaining notes are on the crystal's structure and ground state.", "Few compounds of Pa have been made, so a missing competing phase is likelier than usual.", "The magnetic orders were compared without spin–orbit coupling, which is strong on Os, and can change which is lowest.", "r²SCAN can choose the wrong magnetic order, or give one to a crystal that really has none."], "caution": "Some of these results are doubtful; see the notes after them.", "structure": {"cell": {"a": 5.85, "b": 6.482, "c": 6.634, "alpha": 75.14, "beta": 76.24, "gamma": 68.86}, "sites": [["Ba", "2i", 0.3917, 0.343, 0.3142], ["Pa", "1a", 0, 0, 0], ["Os", "1b", 0, 0, 0.5], ["O", "2i", 0.189, 0.0759, 0.2277], ["O", "2i", 0.2088, 0.0607, 0.6523], ["O", "2i", 0.1968, 0.7098, 0.5209], ["O", "2i", 0.242, 0.6945, 0.0199]], "relaxed_in": "r²SCAN", "starting_structure": "a calculated one from the Alexandria database"}, "values": {"band_gap_eV": 1.65, "gap_type": "indirect", "least_direct_gap_eV": 1.69, "band_gap_with_spin_orbit_eV": null, "sizes_of_the_largest_moments_within_atomic_spheres_μB": {"Os": 0.37, "O": 0.11}}, "ground_state": {"method": "r²SCAN", "program": "dft", "energy_above_hull_meV_per_atom": 79, "band_gap_eV": 0.49, "band_gap_with_spin_orbit_eV": 0.45, "magnetic_order": "antiferromagnetic"}, "notes_on_the_results": {"notes": ["HSE06 can hold up moments and open a false gap in a compound of a 4d or 5d metal that is really a metal, as many ruthenates and molybdates are.", "HSE06 with spin–orbit coupling isn't set up here for magnets. The change that the coupling makes in r²SCAN would leave a gap of 1.61 eV, but what it does to this partly filled shell there needn't hold in HSE06."]}, "run_times": {"this_property": ["HSE06 single point with band energies (24 atoms, 18 k-points, bands at 6 k-points, spin-polarised): 10 min on 16 vCPUs (Intel Xeon)."]}}